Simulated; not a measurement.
{"formula": "Co8RhS8", "space_group": "Fm-3m", "property": "dilute substitutional solute", "of": {"solute": "Hf"}, "method": {"name": "r²SCAN supercell, relaxed in a fixed cell and corrected for its strain", "program": "dft", "known_error": "In pure non-magnetic metals, plain r²SCAN missed 22 measured heats of solution by 0.13 eV on average and up to 0.5, 32 changes of volume by 0.6 Å³ and up to 3.8, with transition metals' the worst, and 18 bindings with a vacancy by 0.07 eV and up to 0.2, and all three heats at saturation were 0.3 to 0.7 eV too high; no compound was checked; no magnet was checked in this functional."}, "notes": ["One atom of Hf took the place of one of Co or Rh or S in an antiferromagnetic supercell of 68 atoms that repeats every 9.8 Å, and the atoms were relaxed in the fixed cell. Each of five unlike sites was calculated.", "An element's sites are numbered in the order in which the structure lists them.", "The remaining notes are on the crystal's structure and ground state.", "r²SCAN puts the magnetic metals Cr, Fe and Co too low in energy beside many of their compounds, so this crystal's energy above the hull may be too high."], "caution": "Some of these results are doubtful; see the notes after them.", "structure": {"cell": {"a": 9.83}, "sites": [["Co", "32f", 0.3739, 0.3739, 0.3739], ["Rh", "4a", 0, 0, 0], ["S", "8c", 0.25, 0.25, 0.25], ["S", "24e", 0.2438, 0, 0]], "relaxed_in": "r²SCAN", "starting_structure": "a calculated one from the Materials Project"}, "values": {"heat_of_solution_from_its_element_eV": null, "heat_of_solution_at_saturation_eV": null, "change_of_volume_Å3_per_solute_atom": null}, "ground_state": {"method": "r²SCAN", "program": "dft", "energy_above_hull_meV_per_atom": 12, "magnetic_order": "antiferromagnetic", "kind_of_order_is_decided_in_this_method": false}, "notes_on_the_results": {"notes": ["With the Hf on Co, a check fails. It changes the moments of atoms over 5.3 Å away by up to 0.6 μB, so the supercell has left the crystal's magnetic state. So the numbers below are only as calculated, and none counts as a value.", "Its heat of solution on Co is −0.78 eV, counted from hcp Hf (space group P6_3/mmc), so dissolving it gives off heat. That is for the growth of the host that favours the solute most, with a chemical potential, counted from the element at 0 K, of 0.00 eV for Co, in equilibrium with elemental Co. The heat would be 0.85 eV on Rh, 1.69 eV on S1, 1.89 eV on S2 and 1.95 eV on S2, in the growth that favours each. At saturation the heat on Co is 2.59 eV, with chemical potentials, counted from the elements at 0 K, of −3.37 eV for Hf and 0.00 eV for Co, in equilibrium with elemental Co, solid CoS from our own calculations and solid HfS₂ from the Materials Project. That heat depends on how stable solid CoS really is, for which only a predicted structure was used. The higher the heat at saturation, the less dissolves.", "With the Hf on Co, relaxing moves the nearest atoms: 4 S by 0.10 to 0.58 Å outwards; 3 Co by 0.05 Å outwards on average. The Hf ends 0.35 Å off the site, and as nearest neighbours has 4 S at 2.34 to 2.42 Å and 3 Co at 2.72 to 2.79 Å. By the cell's stress and the host's bulk modulus, each atom of Hf would swell the crystal by 21.6 Å³, or 155% of a mean atom's volume. For the fixed cell's strain, 0.12 eV has been taken off its energy there. For a large misfit, larger cells changed the heats by up to 0.2 eV in our three tests, and may change them by more. The Hf itself has next to no moment. The cell has a net moment of 0.96 μB.", "On Rh the Hf would change the volume by +24.8 Å³, and has 6 S at 2.43 to 2.54 Å. On S1 it would change the volume by +10.7 Å³, and has 4 Co at 2.37 Å. On S2 it would change the volume by +16.3 Å³, and has 4 Co at 2.41 Å and 1 Rh at 2.47 Å. On S2 it would change the volume by +15.2 Å³, and has 4 Co at 2.41 Å and 1 Rh at 2.47 Å.", "No site between the atoms was calculated. Each cell was relaxed again after the Hf had been pushed 0.3 Å off its place, so that no symmetry could hold it. That lowered the cell's energy by 0.05 eV for the lone Hf on Rh, and the results above are for that form. That relaxation also gained 0.04 eV for the lone Hf on S2 and 0.09 eV for the lone Hf on S2, but a later run or check failed there, so the results above leave that out. A lower form may still have been missed. Zero-point motion and the entropy of vibrations are left out.", "The remaining notes are on the crystal's structure and ground state.", "The magnetic order is undecided, since the lowest states are too close to rank with confidence. DFT often gives a metal weak moments that the real one lacks, so this one's may not be real."]}, "run_times": {"this_property": ["Choice of a supercell: 2 s on 16 vCPUs (AMD EPYC).", "r²SCAN single point, 12 runs (spin-polarised): from 25 s (17 atoms, 600 k-points) to 35 min (68 atoms, 150 k-points) on 16 vCPUs (AMD EPYC), summing to 1.8 h.", "r²SCAN relaxation in a fixed cell, 18 runs (68 atoms, 3×3×3 k-mesh, spin-polarised): from 69 s (5 steps) to 18 min (9 steps) on 16 vCPUs, summing to 1.7 h.", "Together these used 56 vCPU-hours.", "Its runs, timed or not, include those on the perfect crystal, but not any shared ones behind its elements' energies and its competing phases."]}}